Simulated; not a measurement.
{"formula": "YAgSe2", "space_group": "Cm", "property": "band gap", "method": {"name": "HSE06, without phonons or spin–orbit coupling, but for the values that name the coupling", "program": "dft", "known_error": "In our tests on 80 compounds of Cu or Ag, HSE06 missed the measured gap by 0.35 eV on average, and was usually too narrow."}, "notes": ["Coordinates of k are in the reciprocal axes of the conventional cell."], "caution": "The crystal's structure or ground state is in some doubt; see the notes after the results.", "structure": {"cell": {"a": 13.427, "b": 5.606, "c": 5.725, "beta": 114.36}, "sites": [["Ag", "2a", 0, 0, 0], ["Ag", "2a", 0.2253, 0, 0.8988], ["Y", "2a", 0.4512, 0, 0.5572], ["Y", "2a", 0.6977, 0, 0.2916], ["Se", "2a", 0.2153, 0, 0.3665], ["Se", "2a", 0.4627, 0, 0.0632], ["Se", "2a", 0.6837, 0, 0.7867], ["Se", "2a", 0.9305, 0, 0.4892]], "relaxed_in": "r²SCAN", "starting_structure": "a calculated one from the Materials Project"}, "values": {"band_gap_eV": 1.5, "gap_type": "indirect", "valence_top_at": "zone-boundary point k = (0.5, 0.5, −0.5)", "conduction_bottom_at": "Γ", "least_direct_gap_eV": 2.38, "least_direct_gap_at": "Γ", "band_gap_with_spin_orbit_eV": 1.49}, "ground_state": {"method": "r²SCAN", "program": "dft", "energy_above_hull_meV_per_atom": 35, "band_gap_eV": 1.06, "magnetic_order": "none"}, "notes_on_the_results": {"notes": ["The gap with spin–orbit coupling is HSE06's, less the 0.01 eV that the coupling takes from the gap in r²SCAN on this structure.", "The remaining notes are on the crystal's structure and ground state.", "The crystal's relaxation moved far from the starting structure.", "The crystal's relaxation began in space group P1 with 8 atoms in the primitive cell, and ended within 0.03 Å of the higher symmetry of space group Cm.", "The crystal lies 35 meV per atom above another structure of this formula, one built by analogy with a form of YAgTe₂, in space group P-42_1m.", "Another structure of this formula, one from the Materials Project in space group P2_12_12_1, lies 25 meV per atom below the crystal."]}, "run_times": {"this_property": ["HSE06 single point with band energies (8 atoms, 100 k-points, bands at 3 k-points): 40 s on 16 vCPUs (AMD EPYC).", "r²SCAN+SOC single point with band energies (8 atoms, 48 k-points, with a search for the band edges over many further k-points): 52 s on 16 vCPUs (Intel Xeon).", "Together these used 25 vCPU-minutes.", "Of these, the runs added for a study of the band edges with spin–orbit coupling (methods run: r²SCAN+SOC) used 14 vCPU-minutes.", "A calculation may also rest on runs that weren't added for it."]}}